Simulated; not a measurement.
{"formula": "K2TlSbCl6", "space_group": "R3", "property": "spin–orbit splittings at the band edges", "method": {"name": "r²SCAN with spin–orbit coupling", "program": "dft", "known_error": "In our tests on 11 semiconductors with no atom heavier than tellurium, r²SCAN's split-off energies were typically 5% under the measured ones (in Carrier and Wei, arXiv:cond-mat/0403409), while its gaps are usually too narrow, and its spin splittings have had only one test against measurement (Sakano et al., arXiv:1205.3005)."}, "notes": ["The bands, and so the gap, were made self-consistent with spin–orbit coupling, with no atom moved.", "Coordinates of k are in the reciprocal axes of the conventional cell.", "The remaining notes are on the crystal's structure and ground state.", "Without spin–orbit coupling, the gap in r²SCAN+rVV10 of a halide of Tl or Pb is typically about 10% too narrow.", "With spin–orbit coupling a gap in r²SCAN+rVV10 is usually too narrow, so it needn't be nearer the real one than the gap without."], "structure": {"cell": {"a": 7.738, "c": 18.75}, "sites": [["K", "3a", 0, 0, 0], ["K", "3a", 0, 0, 0.486], ["Tl", "3a", 0, 0, 0.2141], ["Sb", "3a", 0, 0, 0.7046], ["Cl", "9b", 0.0051, 0.388, 0.4437], ["Cl", "9b", 0.0775, 0.6827, 0.2854]], "relaxed_in": "r²SCAN+rVV10", "starting_structure": "a calculated one from the Alexandria database"}, "values": {"r²SCAN_gap_without_the_coupling_eV": 2.97, "r²SCAN_gap_with_the_coupling_eV": 2.46, "valence_top_at": "Γ", "conduction_bottom_at": "near k = (0.04, 0.04, 0)", "valence_spin_splitting_meV": 0, "valence_spin_splitting_coefficient_α_eV_Å": 0.16, "conduction_split_off_energy_eV": 0.72, "conduction_spin_splitting_meV": 120, "conduction_spin_splitting_coefficient_α_eV_Å": 0.92}, "ground_state": {"method": "r²SCAN+rVV10", "program": "dft", "energy_above_hull_meV_per_atom": 48, "magnetic_order": "none"}, "notes_on_the_results": {"notes": ["Without the coupling, the conduction edge at Γ has three levels within 237 meV. With it, the second pair of levels there lies 702 meV higher than the first, and the third 780 meV higher. That fits one threefold level which the crystal field has split, with a split-off energy of 720 meV, though the levels' orbitals weren't examined.", "Without the coupling, the valence edge isn't a threefold level that lies clear of the other bands, so it gets no split-off energy.", "Spins at the valence edge: the band's two branches lie within 1 meV of each other. Near Γ they part by 2αk, with a linear coefficient α of 0.16 eV Å across [0 0 1] and next to nothing along it. The spins circle round the point at right angles to k, in Rashba's pattern. Their component along any one axis makes up at most 50% of their squared length, with each direction of k weighted by its splitting squared. Rashba's pattern makes up 99% of the spins' squared length, with the same weights.", "Spins at the conduction edge: the band's two branches lie 119 meV apart. The edge lies 0.068 Å⁻¹ from Γ, where time reversal makes them meet, and 36 meV lower than the band there. Near Γ they part by 2αk, with a linear coefficient α of 0.92 eV Å across [0 0 1] and 0.18 along it. The spins mix Rashba's pattern with a radial one. Their component along any one axis makes up at most 38% of their squared length, with each direction of k weighted by its splitting squared. Rashba's pattern makes up 75% of the spins' squared length, with the same weights."]}, "run_times": {"this_property": ["r²SCAN single point, 2 runs (10 atoms): 11 s (3×3×3 k-mesh) and 19 s (5×5×5 k-mesh) on 4 vCPUs (Intel Xeon).", "r²SCAN single point with band energies, 2 runs (10 atoms, 3×3×3 k-mesh): 16 s (bands at 3 k-points) and 41 s (bands at 46 k-points) on 4 vCPUs (Intel Xeon).", "r²SCAN+SOC single point with band energies (10 atoms, 3×3×3 k-mesh, with a search for the band edges over many further k-points): 12 s on 16 vCPUs (AMD EPYC).", "Together these used 9.0 vCPU-minutes."]}}